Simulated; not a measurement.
{"formula": "BaTiF5", "space_group": "C2/c", "property": "magnetic ordering temperature, exchange couplings and magnons", "method": {"name": "r²SCAN+U (U = 1.4 eV on Ti) fit to collinear orders' energies, with a classical Monte Carlo", "program": "The DFT code and UppASD 6.0.2", "known_error": "On oxides and fluorides with a U it was mostly too low, and came within a quarter of the measured ordering temperature for 7 of 9 in our first test but only 1 of 11 in a second, where it gave 0.1 to 2 times the measured one, and it was far too high for a ferromagnetic iodide."}, "notes": ["These values belong to the calculated collinear order, which may well not be the real one, and another order would have others.", "The couplings are from the energies of collinear orders, with the relaxed crystal held. 16 runs were made, in cells of up to 28 atoms. The k-meshes have 20 to 45 points.", "The model leaves out anisotropy, which can hold a collinear order against a small gain.", "The Curie–Weiss temperature is much rougher than an ordering temperature, and can have the wrong sign where couplings compete.", "A coupling's neighbours are the number of such pairs that an atom of its first site has, on average.", "With the same couplings, quantum spins S would have mean-field and Curie–Weiss temperatures (S + 1)/S times as large as these classical ones.", "With a U the couplings and magnons may still be too strong. Classical spins order too low, which can hide that in the temperature.", "The remaining notes are on the crystal's structure and ground state.", "In our tests on five chlorides and bromides, the gap in r²SCAN with a U was up to 1.5 eV too narrow. We have tested no fluoride, whose gap may be several eV too narrow.", "r²SCAN+U can choose the wrong magnetic order, or give one to a crystal that really has none.", "A U can give moments to a compound with one d electron that really has none, as it does the metal SrVO₃, and VO₂, whose ions really pair."], "caution": "Some of these results are doubtful; see the notes after them.", "structure": {"cell": {"a": 9.796, "b": 7.132, "c": 8.162, "beta": 114.16}, "sites": [["Ba", "4e", 0, 0.4523, 0.25], ["Ti", "4a", 0, 0, 0], ["F", "4e", 0, 0.0615, 0.25], ["F", "8f", 0.0108, 0.2799, 0.9718], ["F", "8f", 0.2113, 0.017, 0.6058]], "relaxed_in": "r²SCAN+U (U = 1.4 eV on Ti)", "starting_structure": "a calculated one from the Alexandria database"}, "values": {"neel_temperature_K": null, "mean_field_temperature_K": 6.3, "curie_weiss_temperature_K": -6.0, "model_keeps_the_order": false, "magnon_bandwidth_meV": null, "mean_spins_with_what_they_induce_μB": {"Ti": 1.0}, "chief_couplings": [{"pair": "Ti–Ti", "distance_Å": 4.08, "neighbours": 2, "spins": "opposed", "J_meV": -0.8}, {"pair": "Ti–Ti", "distance_Å": 6.06, "neighbours": 2, "spins": "parallel", "J_meV": 0.0}, {"pair": "Ti–Ti", "distance_Å": 6.08, "neighbours": 4, "spins": "opposed", "J_meV": 0.0}, {"pair": "Ti–Ti", "distance_Å": 7.13, "neighbours": 2, "spins": "parallel", "J_meV": 0.0}, {"pair": "Ti–Ti", "distance_Å": 8.16, "neighbours": 2, "spins": "parallel", "J_meV": 0.01}, {"pair": "Ti–Ti", "distance_Å": 8.22, "neighbours": 4, "spins": "opposed", "J_meV": 0.0}]}, "ground_state": {"method": "r²SCAN+U", "program": "dft", "energy_above_hull_meV_per_atom": 37, "magnetic_order": "antiferromagnetic"}, "notes_on_the_results": {"notes": ["They are fitted to E = −Σ J e·e over pairs of unit vectors, so a positive J favours parallel spins. There are 7 couplings, out to 8.2 Å, which take in those of longer bonds. Of the couplings, 1 is too small to tell from none, and taken as none. The fit misses the energies by 0.00 meV per spin, where those energies span 1.6 meV per spin.", "All of one atom's couplings add up to: Ti +1.61 meV. In such a sum each counts as positive where it favours this order. In the model, parallel spins lie 1.6 meV per spin above this order, with the structure held.", "Cooled in UppASD, the model ends in a spiral or canted state, under 0.01 meV per spin below this order. That gain is 0.5% of the cooled state's energy. In that state the Ti–Ti pairs at 7.13 Å that are parallel in this order have a mean cosine of −0.99, and the Ti–Ti pairs at 8.22 Å that are opposed in this order have a mean cosine of +0.99.", "In a classical Monte Carlo (UppASD) the cooled state orders at 0.23 K, against 6.3 K in mean field. Since that state isn't the collinear order that was calculated, only the mean-field figure, which is nearly the same for both, is given as a value. Its couplings of over a twentieth of the strongest join the spins only into chains. The Monte Carlo's figure then rests on what little holds the order together, and on the shape of the sample that was simulated, so it isn't given as a value. Whether and where the real crystal orders would also depend on quantum fluctuations and on the anisotropy, which is left out.", "The remaining notes are on the crystal's structure and ground state.", "The crystal lies 37 meV per atom above another structure of this formula, one from our own calculations in space group P2_12_12_1."]}, "run_times": {"this_property": ["r²SCAN+U single point, 15 runs (spin-polarised): from 8 s (14 atoms, 45 k-points) to 23 s (28 atoms, 24 k-points) on 16 vCPUs (AMD EPYC), summing to 4.2 min.", "r²SCAN+U single point (14 atoms, 45 k-points, spin-polarised): 21 s on 4 vCPUs (AMD EPYC).", "UppASD, classical Heisenberg Monte Carlo temperature scan with the model's ground state (2 spins and 16 couplings per cell, supercells of some thousands of spins): 30 s on 16 vCPUs (AMD EPYC).", "Together these used 77 vCPU-minutes."]}}